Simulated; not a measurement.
{"formula": "BaPtSi2", "space_group": "Pmmn", "property": "Bader charges", "method": {"name": "r²SCAN, with Bader's analysis of the density", "program": "our DFT code", "known_error": "In our tests on over 100 crystals, our DFT code's and VASP's mean charges of an element differed by 0.01 e in the median, and by about 0.3 e at most, in perchlorates, where our DFT code's match a calculation with all the electrons."}, "notes": ["A Bader charge is not an oxidation state: in a salt it's usually smaller, and in an alloy it also counts how the atoms share the space.", "Our own script averages the atoms' charges, and gives any maximum of the density on a bond between two like atoms of a non-metal or metalloid to those atoms.", "Electrons between the atoms, as in an electride, count as an atom's unless the density has a maximum there.", "The values leave out spin–orbit coupling."], "structure": {"origin_choice": 2, "cell": {"a": 4.124, "b": 6.756, "c": 6.476}, "sites": [["Ba", "2a", 0.25, 0.25, 0.1151], ["Pt", "2b", 0.25, 0.75, 0.4166], ["Si", "4e", 0.25, 0.0499, 0.6333]], "relaxed_in": "r²SCAN", "starting_structure": "a calculated one from the Alexandria database"}, "values": {"mean_charges_e": {"Ba": 1.2, "Pt": -1.86, "Si": 0.33}, "mean_basin_volumes_Å3": {"Ba": 27.8, "Pt": 26.9, "Si": 17.8}}, "ground_state": {"method": "r²SCAN", "program": "our DFT code", "energy_above_hull_meV_per_atom": 22, "magnetic_order": "none"}, "run_times": {"this_property": ["Our DFT code, r²SCAN single point with Bader charges (8 atoms, 504 k-points): 30 s on 4 vCPUs (AMD EPYC)."]}}